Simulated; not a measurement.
{"formula": "BaPt", "space_group": "P6_3/mmc", "property": "plasma frequency and Fermi velocity", "method": {"name": "r²SCAN", "program": "The DFT code and BoltzTraP2 26.3.1", "known_error": "In our tests on 28 metals, its plasma frequencies missed the measured ones by 13% in the median and were mostly too high, most of all in the magnets Fe and FeSn, at 1.7 and 2.6 times the measured."}, "notes": ["BoltzTraP2 interpolated the bands from 2286 irreducible k-points. The sums over the Fermi surface are at 300 K, without spin–orbit coupling. The plasma frequency is Drude's, unscreened. All electrons are taken to have one mean free path λ, which isn't calculated. Correlations that make electrons heavier are left out."], "caution": "Some of these results are doubtful; see the notes after them.", "values": {"plasma_frequency_eV": 2.32, "rms_fermi_velocity_1e5_m_per_s": 5.13, "resistivity_times_mean_free_path_1e-16_ohm_m2": 50.7, "lowest_plasma_frequency_eV": 2.22, "highest_plasma_frequency_eV": 2.51, "resistivity_times_mean_free_path_along_best_axis_1e-16_ohm_m2": 48.8, "resistivity_times_mean_free_path_along_worst_axis_1e-16_ohm_m2": 51.7}, "structure": {"cell": {"a": 5.082, "c": 5.452}, "sites": [["Ba", "2c", "1/3", "2/3", 0.25], ["Pt", "2a", 0, 0, 0]], "relaxed_in": "r²SCAN", "starting_structure": "a measured one from the Crystallography Open Database"}, "ground_state": {"method": "r²SCAN", "program": "dft", "energy_above_hull_meV_per_atom": 0, "magnetic_order": "none"}, "notes_on_the_results": {"notes": ["The plasma frequency is 2.22 eV in the ab plane and 2.51 along c, with a root mean square of 2.32.", "The resistivity times λ is 51.7 × 10⁻¹⁶ Ω m² in the ab plane and 48.8 along c, with a harmonic mean of 50.7.", "These figures aren't quite converged: between the two densest k-meshes that were used, the lowest, the middle and the highest plasma frequency differ by 0.03, 0.03 and 0.14 eV, and their root mean square by 3%.", "The remaining notes are on the crystal's structure and ground state.", "Learned potentials relaxed some other structures of this formula and put them higher, and DFT didn't calculate them, so one may still be lower."]}, "run_times": {"this_property": ["r²SCAN single point with band energies, 7 runs (4 atoms, 448 k-points): from 4 s (bands at 60 k-points) to 16 s (bands at 320 k-points) on 4 vCPUs, summing to 65 s.", "r²SCAN single point with band energies, 2 runs (4 atoms, 448 k-points): 16 s (bands at 910 k-points) and 37 s (bands at 2,286 k-points) on 16 vCPUs (AMD EPYC).", "BoltzTraP2, band interpolation and Boltzmann transport, 5 runs (4 atoms, 3 bands): from 2 s (60 irreducible k-points) to 30 s (2,286 irreducible k-points) on 4 vCPUs (AMD EPYC), summing to 45 s.", "Together these used 21 vCPU-minutes."]}}